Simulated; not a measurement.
{"property": "energy of a planar fault", "host": "GaN", "host_structure": "wurtzite", "fault": "I1 stacking fault on (0 0 0 1)", "condition": "10×10²⁰ free holes per cm³", "series": ["The I1 stacking fault on (0 0 0 1) in wurtzite GaN, by free carriers"], "definition": "The energy is the excess over the perfect crystal, for each unit of the fault's area. The carriers have a uniform background of opposite charge in place of dopants, in the neutral crystal's lattice. The smearing weakens their binding, and a deep level can draw only on the carriers of this short cell.", "method": "r²SCAN, with plane waves and PAW, in a periodic cell of 38 atoms with no vacuum, and one fault in its 49 Å. The stacking defines the structure, so none was searched for. The atoms and the cell relaxed along the normal, keeping the threefold symmetry. The plane waves faded out smoothly about a cutoff of 510 eV, with Gaussian smearing of 0.1 eV, and energies are taken to zero width. It was relaxed on 16×16×1 (generalised) k-points, and its energy is on 32×32×2 (generalised). The DFT code's search for lower electronic states ran on each final structure, on the coarser mesh, and included magnetic ones. HSE06, PBEsol and LDA repeated it as single points on r²SCAN's structures, at 480, 480 and 480 eV. The structures were scaled by 1.000 for PBEsol and 0.991 for LDA, which brings the pure host to that functional's own volume. HSE06 took the coarser mesh, and its energies add r²SCAN's change from that to the finer one. There is no spin–orbit coupling, and no vibration or temperature. Neighbours are listed out to 2.37 Å, or to 1.22 times the nearest one's distance if that is more.", "known_errors": "Against measured intrinsic, I2 and single Shockley faults in 20 semiconductors, the median error was 10% (6 mJ/m²) in r²SCAN, 11% in HSE06, 18% in PBEsol and 29% in LDA. r²SCAN missed by a factor of 1.7 to 4.6 in ZnO, where it was low, and in GaN, InN, BeO, ZnS and ZnSe, where it was high. Other stackings' energies weren't checked. Cells half as long again moved 14 faults' energies by 1.2 mJ/m² (0.5%) on average, and at most by 9 (2.5%). The effect of strain or of carriers hasn't been checked against measurements.", "fault_energy_mJ_per_m2": {"r2SCAN": 25.3, "HSE06": 34.6, "PBEsol": 20.7, "LDA": 19.2}, "agreement": "The methods agree on the sign. They span 15.4, or 62% of their mean size.", "at_the_fault_r2SCAN": {"energy_for_each_cell_of_the_plane_meV": 13.9, "area_of_that_cell_ang2": 8.78, "on_the_coarser_mesh_mJ_per_m2": 25.2, "expansion_along_the_normal_ang": 0.004, "layers_by_cubic_or_hexagonal_stacking": "hhhhhhhhhchhhhhhhhh", "nearest_inequivalent_atoms": [{"element": "N", "height_ang": -4.21, "stacking": "hexagonal", "neighbours_ang": "3 Ga at 1.947, 1 Ga at 1.952", "bader_charge_e": -1.65}, {"element": "Ga", "height_ang": -3.57, "stacking": "hexagonal", "neighbours_ang": "4 N at 1.948", "bader_charge_e": 1.67}, {"element": "N", "height_ang": -1.62, "stacking": "hexagonal", "neighbours_ang": "3 Ga at 1.946, 1 Ga at 1.951", "bader_charge_e": -1.64}, {"element": "Ga", "height_ang": -0.98, "stacking": "cubic", "neighbours_ang": "3 N at 1.946, 1 N at 1.953", "bader_charge_e": 1.67}, {"element": "N", "height_ang": 0.97, "stacking": "cubic", "neighbours_ang": "3 Ga at 1.948, 1 Ga at 1.953", "bader_charge_e": -1.64}, {"element": "Ga", "height_ang": 1.62, "stacking": "hexagonal", "neighbours_ang": "4 N at 1.949", "bader_charge_e": 1.66}, {"element": "N", "height_ang": 3.57, "stacking": "hexagonal", "neighbours_ang": "3 Ga at 1.946, 1 Ga at 1.951", "bader_charge_e": -1.65}, {"element": "Ga", "height_ang": 4.21, "stacking": "hexagonal", "neighbours_ang": "3 N at 1.946, 1 N at 1.952", "bader_charge_e": 1.67}]}, "perfect_crystal_r2SCAN": {"space_group": "P6_3mc (186)", "unstrained_cell_to_which_the_indices_refer": {"a_ang": 3.184, "b_ang": 3.184, "c_ang": 5.184, "alpha": 90.0, "beta": 90.0, "gamma": 120.0}, "bulk_modulus_at_fixed_shape_and_sites_GPa": 197, "unstrained_gap_eV": 2.37, "atoms": [{"element": "N", "neighbours_ang": "3 Ga at 1.946, 1 Ga at 1.953", "bader_charge_e": -1.65}, {"element": "Ga", "neighbours_ang": "3 N at 1.946, 1 N at 1.953", "bader_charge_e": 1.67}]}, "structure_r2SCAN": {"space_group": "R3m (160)", "cell_ang": [[3.184, 0.0, 0.0], [1.592, 2.757, 0.0], [-1.592, 0.919, 49.255]], "atoms_ang": ["Ga 0.000 0.000 -0.002", "N 1.592 2.757 1.951", "Ga 1.592 0.919 2.590", "N 1.592 0.919 4.543", "Ga 1.592 2.757 5.182", "N 1.592 2.757 7.135", "Ga 1.592 0.919 7.774", "N 1.592 0.919 9.727", "Ga 1.592 2.757 10.366", "N 1.592 2.757 12.319", "Ga 1.592 0.919 12.958", "N 1.592 0.919 14.911", "Ga 1.592 2.757 15.551", "N 1.592 2.757 17.503", "Ga 1.592 0.919 18.143", "N 1.592 0.919 20.095", "Ga 1.592 2.757 20.737", "N 1.592 2.757 22.688", "Ga 1.592 0.919 23.328", "N 1.592 0.919 25.281", "Ga 0.000 1.838 25.925", "N 0.000 1.838 27.876", "Ga 1.592 0.919 28.516", "N 1.592 0.919 30.468", "Ga 0.000 1.838 31.108", "N 0.000 1.838 33.060", "Ga 1.592 0.919 33.700", "N 1.592 0.919 35.653", "Ga 0.000 1.838 36.292", "N 0.000 1.838 38.245", "Ga 1.592 0.919 38.884", "N 1.592 0.919 40.837", "Ga 0.000 1.838 41.476", "N 0.000 1.838 43.429", "Ga 1.592 0.919 44.068", "N 1.592 0.919 46.021", "Ga 0.000 1.838 46.661", "N 0.000 1.838 48.613"]}, "notes_on_the_results": {"doubts": ["In HSE06 the DFT code warned of excitonic_instability. That is a numerical caution on a cell with little or no gap, and not a finding."]}, "run_times": ["r²SCAN relaxation of the perfect crystal, in the DFT code (4 atoms): 12 s on 8 vCPUs (AMD EPYC).", "r²SCAN relaxation of a fault, with single points of it and of the perfect crystal, in the DFT code, in which at least one calculation stopped for want of memory (38 atoms): 502 s on 16 vCPUs (AMD EPYC).", "HSE06 single points on r²SCAN's structures, in the DFT code (38 atoms): 53 s on one H200.", "PBEsol search for the perfect crystal's volume, in the DFT code (4 atoms): 4 s on 8 vCPUs (AMD EPYC).", "PBEsol single points on r²SCAN's structures, in the DFT code (38 atoms): 131 s on 32 vCPUs (AMD EPYC).", "LDA search for the perfect crystal's volume, in the DFT code (4 atoms): 4 s on 8 vCPUs (AMD EPYC).", "LDA single points on r²SCAN's structures, in the DFT code (38 atoms): 129 s on 32 vCPUs (AMD EPYC)."]}